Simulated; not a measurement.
{"formula": "MgZn2BeO4", "space_group": "I-42m", "property": "spin–orbit splittings at the band edges", "method": {"name": "r²SCAN with spin–orbit coupling", "program": "dft", "known_error": "In our tests on 11 semiconductors with no atom heavier than tellurium, r²SCAN's split-off energies were typically 5% under the measured ones (in Carrier and Wei, arXiv:cond-mat/0403409), while its gaps are usually too narrow, and its spin splittings have had only one test against measurement (Sakano et al., arXiv:1205.3005)."}, "notes": ["The bands, and so the gap, were made self-consistent with spin–orbit coupling, with no atom moved.", "The remaining notes are on the crystal's structure and ground state.", "The gap in r²SCAN is typically 20 to 30% too narrow, by our tests."], "structure": {"cell": {"a": 4.387, "c": 8.591}, "sites": [["Mg", "2a", 0, 0, 0], ["Zn", "4d", 0, 0.5, 0.25], ["Be", "2b", 0, 0, 0.5], ["O", "8i", 0.2212, 0.2212, 0.3888]], "relaxed_in": "r²SCAN", "starting_structure": "a calculated one from the Alexandria database"}, "values": {"r²SCAN_gap_without_the_coupling_eV": 2.77, "r²SCAN_gap_with_the_coupling_eV": 2.77, "valence_top_at": "Γ", "conduction_bottom_at": "Γ", "valence_spin_splitting_meV": 0, "valence_spin_splitting_coefficient_α_eV_Å": "under 0.05", "conduction_spin_splitting_meV": 0, "conduction_spin_splitting_coefficient_α_eV_Å": "under 0.05"}, "ground_state": {"method": "r²SCAN", "program": "dft", "energy_above_hull_meV_per_atom": 76, "magnetic_order": "none"}, "notes_on_the_results": {"notes": ["Without the coupling, neither edge is a threefold level that lies clear of the other bands, so no split-off energy is given.", "Spins at the valence edge: the band's two branches lie within 1 meV of each other. Near Γ they have no splitting that is linear in k, or one with a coefficient under 0.05 eV Å.", "Spins at the conduction edge: the band's two branches lie within 1 meV of each other. Near Γ they have no splitting that is linear in k, or one with a coefficient under 0.05 eV Å."]}, "run_times": {"this_property": ["r²SCAN+SOC single point with band energies (8 atoms, 128 k-points, with a search for the band edges): 10 s on 16 vCPUs (AMD EPYC)."]}}